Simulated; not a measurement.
{"formula": "VO2", "space_group": "P2_1/c", "property": "electronic permittivity and Born charges", "method": {"name": "HSE06 perturbation theory, with the ions held, on the structure from r²SCAN+U (U = 1 eV on V), in its magnetic order", "program": "dft", "known_error": "In our tests of HSE06 on 15 magnetic insulators, beside four in which it gave no value or didn't finish, the electronic permittivity was typically 6% from the measured one, and no crystal's mean error was much over 10%, except in two compounds of Eu, whose values were 20 and 51% too high."}, "notes": ["The remaining notes are on the crystal's structure and ground state.", "r²SCAN+U can choose the wrong magnetic order, or give one to a crystal that really has none.", "A U can give moments to a compound with one d electron that really has none, as it does the metal SrVO₃, and VO₂, whose ions really pair."], "caution": "Some of these results are doubtful; see the notes after them.", "values": {"electronic_permittivity": null, "refractive_index": null, "principal_refractive_indices": null, "birefringence": null, "reflectance_below_the_gap": null, "electronic_polarisability_Å3_per_formula_unit": null, "electronic_permittivity_tensor": null, "born_charges_e": null}, "structure": {"cell": {"a": 5.362, "b": 4.458, "c": 5.351, "beta": 111.95}, "sites": [["V", "4e", 0.2482, 0.01, 0.2363], ["O", "4e", 0.1021, 0.7019, 0.4053], ["O", "4e", 0.4018, 0.2006, 0.6085]], "relaxed_in": "r²SCAN+U (U = 1 eV on V)", "starting_structure": "a measured one from the Crystallography Open Database"}, "ground_state": {"method": "r²SCAN+U", "program": "dft", "energy_above_hull_meV_per_atom": 0, "magnetic_order": "ferromagnetic", "kind_of_order_is_decided_in_this_method": false}, "notes_on_the_results": {"notes": ["The numbers that follow are only as calculated, and are too unsure to count as results. The response to a field didn't converge with the k-points of our usual mesh, and a run on a finer one gave no result.", "Electronic permittivity ε∞, with the ions held: 7.54 along b, and from 6.84 to 7.39 in the plane of a and c, with a mean of 7.26. Well below the gap and above the vibrations, the mean gives a refractive index of 2.694, and the birefringence is 0.130.", "Born charges in e, as means over directions: V +6.42 (principal values +5.20, +6.01 and +8.06), O1 −3.16 (principal values −4.92, −3.17 and −1.38), O2 −3.27 (principal values −5.67, −2.81 and −1.32).", "Where the gap without exact exchange is narrow or closed, as it is here, HSE06's electronic permittivity can be far off.", "The structure's stability wasn't tested in HSE06. In PBEsol+U a vibration at Γ is imaginary, at 85i cm⁻¹.", "The remaining notes are on the crystal's structure and ground state.", "The magnetic order is undecided, since the lowest states are too close to rank with confidence.", "The gap depends on the order: in r²SCAN+U and on the same k-points, another state, with opposed spins and no net moment, has a gap that is 0.41 eV wider."]}, "run_times": {"this_property": ["HSE06 single point (12 atoms, 64 k-points, spin-polarised): 87 s on 16 vCPUs (AMD EPYC).", "HSE06 DFPT permittivity and Born charges with their ground state (12 atoms, 64 k-points, spin-polarised): 19 min on 16 vCPUs (AMD EPYC).", "HSE06 DFPT permittivity and Born charges with their ground state, unfinished (12 atoms, 300 k-points, spin-polarised): 13 h on 16 vCPUs (Intel Xeon).", "Together these used 215 vCPU-hours."]}}